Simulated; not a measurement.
{"formula": "C14H15O22S4Sc3", "space_group": "P-1", "property": "relaxed structure and formation energy", "method": {"name": "r²SCAN+rVV10", "program": "dft", "known_error": "On molecular and organic crystals with hydrogen in our tests, none with a Hubbard U, it put 14 formation energies 0.1 eV per atom below their measured enthalpies, and made volumes 5% too small, on average. Its competing phases and elements may have used any of our builds. Put on one zero, their energies agreed within 0.13 meV per atom in nine of ten, but about one magnetic run in fifty ended in another state."}, "notes": ["The hull is built from a list of measured and predicted phases of these elements, in the same method. Most of those were relaxed by a learned potential and then loosely by DFT, which in a few left the potential's cell as it was.", "In our tests the cohesive energies of 22 transition metals missed by 0.4 eV per atom on average, and a compound carries its elements' errors in proportion.", "The formation energy leaves out zero-point energy, which matters with so much hydrogen.", "An organic compound can lie far above the hull and still keep, since its bonds change only over high barriers.", "The groups are judged by their atoms' distances, and leave out bonds to metals.", "A label such as Sc1 counts that element's sites, in the structure's order.", "Our list of phases has no other structure of this formula, so none was compared.", "The gap in r²SCAN+rVV10 is typically 20 to 30% too narrow, by our tests."], "structure": {"cell": {"a": 7.384, "b": 9.182, "c": 9.662, "alpha": 100.47, "beta": 97.7, "gamma": 105.63}, "sites": [["Sc", "1a", 0, 0, 0], ["Sc", "2i", 0.0518, 0.3914, 0.2363], ["H", "1c", 0, 0.5, 0], ["H", "2i", 0.1231, 0.4231, 0.8749], ["H", "2i", 0.1764, 0.7837, 0.9921], ["H", "2i", 0.1875, 0.8241, 0.3453], ["H", "2i", 0.2576, 0.2719, 0.6105], ["H", "2i", 0.4269, 0.4953, 0.1573], ["H", "2i", 0.3994, 0.9179, 0.7999], ["H", "2i", 0.4252, 0.4119, 0.2871], ["C", "2i", 0.1466, 0.1065, 0.3367], ["C", "2i", 0.2218, 0.055, 0.4645], ["C", "2i", 0.2332, 0.9042, 0.4496], ["C", "2i", 0.2721, 0.1563, 0.5996], ["C", "2i", 0.2963, 0.8573, 0.5712], ["C", "2i", 0.3383, 0.1066, 0.7183], ["C", "2i", 0.3528, 0.9573, 0.7058], ["O", "2i", 0.011, 0.4594, 0.877], ["O", "2i", 0.0657, 0.7953, 0.9328], ["O", "2i", 0.1114, 0.2347, 0.3583], ["O", "2i", 0.1211, 0.0177, 0.2147], ["O", "2i", 0.1606, 0.5749, 0.428], ["O", "2i", 0.2098, 0.6244, 0.6887], ["O", "2i", 0.2718, 0.133, 0.9742], ["O", "2i", 0.3433, 0.4367, 0.2113], ["O", "2i", 0.3485, 0.3685, 0.8807], ["O", "2i", 0.4037, 0.7483, 0.0519], ["O", "2i", 0.4818, 0.6512, 0.5735], ["S", "2i", 0.2891, 0.6626, 0.5631], ["S", "2i", 0.3956, 0.2263, 0.8935]], "relaxed_in": "r²SCAN+rVV10", "before_relaxation": {"source": "a measured one from the Crystallography Open Database", "space_group": "P-1", "cell": {"a": 7.562, "b": 9.213, "c": 9.701, "alpha": 100.37, "beta": 99.1, "gamma": 104.81}, "sites": [["Sc", "1a", 0, 0, 0], ["Sc", "2i", 0.0512, 0.3895, 0.2391], ["H", "1c", 0, 0.5, 0], ["H", "2i", 0.1109, 0.4327, 0.8764], ["H", "2i", 0.1622, 0.7868, 0.9853], ["H", "2i", 0.198, 0.835, 0.36], ["H", "2i", 0.267, 0.256, 0.614], ["H", "2i", 0.3761, 0.4858, 0.1357], ["H", "2i", 0.385, 0.913, 0.787], ["H", "2i", 0.4091, 0.4242, 0.2643], ["C", "2i", 0.1537, 0.1062, 0.3365], ["C", "2i", 0.2256, 0.0528, 0.465], ["C", "2i", 0.2346, 0.9017, 0.4498], ["C", "2i", 0.2738, 0.1525, 0.6002], ["C", "2i", 0.2942, 0.8537, 0.5725], ["C", "2i", 0.335, 0.1013, 0.7198], ["C", "2i", 0.3483, 0.9526, 0.7076], ["O", "2i", 0.0138, 0.4626, 0.8756], ["O", "2i", 0.0665, 0.7966, 0.931], ["O", "2i", 0.1206, 0.2346, 0.3578], ["O", "2i", 0.1279, 0.0188, 0.2142], ["O", "2i", 0.1803, 0.5747, 0.4249], ["O", "2i", 0.1929, 0.618, 0.6781], ["O", "2i", 0.2593, 0.1285, 0.9694], ["O", "2i", 0.3261, 0.4385, 0.1972], ["O", "2i", 0.3441, 0.3604, 0.8821], ["O", "2i", 0.423, 0.7614, 0.0422], ["O", "2i", 0.4759, 0.6519, 0.5932], ["S", "2i", 0.2882, 0.6599, 0.5654], ["S", "2i", 0.3856, 0.2187, 0.8957]]}}, "values": {"formation_energy_eV_per_atom": -1.168, "energy_above_hull_meV_per_atom": 128, "cohesive_energy_eV_per_atom": 5.14, "band_gap_eV": 3.75, "gap_is_direct": false, "least_direct_gap_eV": 3.76, "density_g_per_cm3": 2.18, "volume_Å3_per_atom": 10.49, "magnetic_order": "none", "covalent_groups_of_non_metals_per_formula_unit": {"H2O": 3, "OH": 3, "C7H3O8S2": 2}, "dimensions_of_bonding": 2, "is_polar": false, "nearest_neighbours_Å": {"H–O": 0.97, "H–C": 1.08, "C–O": 1.26, "C–C": 1.39, "O–S": 1.44, "Sc–O": 2.01}, "neighbours": {"Sc1 and Sc2": "6 O at 2.01 to 2.16 Å [ScO₆ octahedron, angles 81 to 98°]", "H1": "2 O at 1.20 Å (180° apart)", "H2, H3 and H6": "1 O at 0.97 to 0.98 Å, facing 1 O at 1.83 to 1.91 Å (O–H···O 159 to 175°)", "H4, H5 and H7": "1 C at 1.08 to 1.09 Å", "H8": "1 O at 0.99 Å, facing 1 O at 1.69 Å (O–H···O 167°)", "C1": "2 O at 1.26 Å (125° apart) and 1 C at 1.49 Å", "C2": "3 C (1 at 1.39, 1 at 1.40 and 1 at 1.49 Å)", "C3, C4 and C7": "1 H at 1.08 to 1.09 Å and 2 C at 1.39 to 1.40 Å (C–C–C 118 to 119°)", "C5 and C6": "2 C at 1.39 Å (121 to 122° apart) and 1 S at 1.76 to 1.77 Å", "O1": "2 H at 0.97 and 1.20 Å (108° apart) and 1 Sc at 2.01 Å", "O2": "1 H at 0.97 Å and 2 Sc at 2.04 and 2.08 Å (Sc–O–Sc 133°)", "O3 and O4": "1 C at 1.26 Å and 1 Sc at 2.10 to 2.11 Å (C–O–Sc 138 to 139°)", "O5, O6 and O7": "1 S at 1.46 to 1.48 Å and 1 Sc at 2.12 to 2.16 Å (S–O–Sc 137 to 157°)", "O8": "2 H at 0.98 and 0.99 Å (108° apart) and 1 Sc at 2.13 Å", "O9, O10 and O11": "1 S at 1.44 to 1.46 Å", "S1 and S2": "3 O at 1.44 to 1.48 Å and 1 C at 1.76 to 1.77 Å"}, "shortest_distances_of_other_pairs_Å": {"Sc–Sc": 3.78}, "lowest_mixture_of_other_formulas": [{"formula": "Sc(SO4)(OH)", "space_group": "C2/c", "share_of_atoms": 0.414, "formation_energy_eV_per_atom": -2.246, "structure_is_by_analogy": true}, {"formula": "H2O", "space_group": "R-3", "share_of_atoms": 0.31, "formation_energy_eV_per_atom": -1.067, "structure_is_from": "the Materials Project"}, {"formula": "C", "share_of_atoms": 0.233}, {"formula": "CO2", "space_group": "Pa-3", "share_of_atoms": 0.026, "formation_energy_eV_per_atom": -1.384, "structure_is_from": "the Materials Project"}, {"formula": "S", "share_of_atoms": 0.017}], "energy_above_that_mixture_meV_per_atom": 128}, "measured": ["Measured at an unlisted temperature: a = 7.562 Å, b = 9.213 Å, c = 9.701 Å, α = 100.37°, β = 99.10° and γ = 104.81° (Journal of the American Chemical Society, 2013; COD 4119582). The relaxed volume is 3.0% smaller. In the measured cell, the relaxed fractional coordinates put every atom but H within 0.21 Å of its measured place, and every H within 0.39 Å. A measured place of H is often rough, above all where it was found with X-rays, which hardly see H and put it too near the atom that it is bonded to."], "notes_on_the_results": {"notes": ["DFT reaches this structure both by itself and after a learned potential has taken the relaxation's first steps. No distortion of lower symmetry was looked for, except any that an order of spins or orbitals brings, so the crystal may be unstable against one.", "Through its 6 O, Sc1 shares corners with 2 Sc (Sc–O–Sc 133°) and 2 S. Through its 6 O, Sc2 shares corners with 1 Sc (Sc–O–Sc 133°) and 2 S. Through its 3 O, S1 shares corners with 2 Sc. Through its 3 O, S2 shares a corner with 1 Sc. That count leaves out C.", "The strongest bonds, judged by their lengths, form layers, and the shortest contact between those is H–O at 1.69 Å. Between atoms other than H it is O–O at 2.66 Å.", "The formation energy is relative to hcp Sc (ferromagnetic in r²SCAN+rVV10, unlike the real metal; the moments lower that metal by about 40 meV per Sc atom), H₂ molecules, graphite, O₂ molecules and orthorhombic S₈.", "No moments survive from a start with parallel spins.", "The band gap is indirect, from the zone-boundary point k = (0.5, −0.5, 0) to the zone-boundary point k = (−0.5, 0.5, 0.5). The least direct gap lies at the zone-boundary point k = (−0.5, 0.5, 0.5). Here k is in the reciprocal axes of the conventional cell."]}, "run_times": {"relaxation_and_ground_state": ["The learned potential PET-MAD, first guess at the structure, which DFT may not use (58 atoms): 42 s on 4 vCPUs (AMD EPYC).", "r²SCAN+rVV10 single point, 2 runs (58 atoms, 18 k-points, spin-polarised): 16 to 20 s each on 16 vCPUs (AMD EPYC).", "r²SCAN+rVV10 relaxation, 3 runs (58 atoms): from 25 s (12 k-points, 10 steps) to 42 s (18 k-points, 11 steps) on 16 vCPUs (AMD EPYC), summing to 99 s.", "r²SCAN+rVV10 single point with band energies, 2 runs (58 atoms, 18 k-points): 26 s (bands at 45 k-points) and 30 s (bands at 78 k-points) on 16 vCPUs (AMD EPYC).", "Together these used 54 vCPU-minutes."]}}